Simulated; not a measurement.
{"formula": "KC6OF5·2H2O", "space_group": "C2/c", "property": "relaxed structure and formation energy", "method": {"name": "r²SCAN+rVV10", "program": "dft", "known_error": "On molecular and organic crystals with hydrogen in our tests, none with a Hubbard U, it put 14 formation energies 0.1 eV per atom below their measured enthalpies, and made volumes 5% too small, on average. Its competing phases and elements may have used any of our builds. Put on one zero, their energies agreed within 0.13 meV per atom in nine of ten, but about one magnetic run in fifty ended in another state."}, "notes": ["A learned potential took the relaxation's first steps, and DFT finished it. No distortion of lower symmetry was looked for, except any that an order of spins or orbitals brings, so the crystal may be unstable against one.", "The hull is built from a list of measured and predicted phases of these elements, in the same method. Most of those were relaxed by a learned potential and then loosely by DFT, which in a few left the potential's cell as it was.", "The formation energy leaves out zero-point energy, which matters with so much hydrogen.", "A label such as H1 counts that element's sites, in the structure's order.", "The formation energy is relative to bcc K, H₂ molecules, graphite, O₂ molecules and F₂ molecules.", "Our list of phases has no other structure of this formula, so none was compared.", "The relaxed crystal is itself among the listed phases, one from the Materials Project.", "The gap in r²SCAN+rVV10 is typically 20 to 30% too narrow, by our tests."], "structure": {"cell": {"a": 9.208, "b": 18.147, "c": 6.775, "beta": 132.77}, "sites": [["K", "4e", 0, 0.0684, 0.25], ["H", "8f", 0.1616, 0.4772, 0.7464], ["H", "8f", 0.1628, 0.4634, 0.0833], ["C", "4e", 0, 0.6471, 0.25], ["C", "4e", 0, 0.8041, 0.25], ["C", "8f", 0.0674, 0.2348, 0.6496], ["C", "8f", 0.0682, 0.311, 0.6517], ["O", "4e", 0, 0.5752, 0.25], ["O", "8f", 0.2496, 0.4895, 0.2552], ["F", "4e", 0, 0.8781, 0.25], ["F", "8f", 0.135, 0.1981, 0.5538], ["F", "8f", 0.1404, 0.3467, 0.5602]], "relaxed_in": "r²SCAN+rVV10", "before_relaxation": {"source": "a calculated one from the Materials Cloud three-dimensional crystals database, as copied in the data set Massive Atomic Diversity", "space_group": "C2/c", "cell": {"a": 9.423, "b": 18.392, "c": 6.888, "beta": 132.92}, "sites": [["K", "4e", 0, 0.0641, 0.25], ["H", "8f", 0.1587, 0.4766, 0.7453], ["H", "8f", 0.1599, 0.4654, 0.0789], ["C", "4e", 0, 0.6434, 0.25], ["C", "4e", 0, 0.7987, 0.25], ["C", "8f", 0.0625, 0.2397, 0.6462], ["C", "8f", 0.0633, 0.3152, 0.6484], ["O", "4e", 0, 0.5719, 0.25], ["O", "8f", 0.2469, 0.4911, 0.252], ["F", "4e", 0, 0.8721, 0.25], ["F", "8f", 0.1233, 0.203, 0.5448], ["F", "8f", 0.1288, 0.3504, 0.5506]]}}, "values": {"formation_energy_eV_per_atom": -1.059, "energy_above_hull_meV_per_atom": 336, "cohesive_energy_eV_per_atom": 4.72, "band_gap_eV": 2.77, "gap_is_direct": true, "least_direct_gap_eV": 2.77, "density_g_per_cm3": 2.06, "volume_Å3_per_atom": 10.93, "magnetic_order": "none", "dimensions_of_bonding": 3, "is_polar": false, "nearest_neighbours_Å": {"H–O": 0.98, "C–O": 1.31, "C–F": 1.34, "K–O": 2.68}, "neighbours": {"K": "4 O (2 at 2.68 and 2 at 2.73 Å) and 4 F (2 at 2.80 and 2 at 3.03 Å) [3 more F at 3.45 to 3.52 Å]", "H1 and H2": "1 O at 0.98 Å, facing 1 O at 1.78 to 1.80 Å (O–H···O 173 to 174°)", "C1": "1 O at 1.31 Å and 2 C at 1.41 Å", "C2, C3 and C4": "1 F at 1.34 Å and 2 C at 1.38 to 1.41 Å", "O1": "1 C at 1.31 Å", "O2": "2 H at 0.98 Å (105° apart) and 2 K at 2.68 and 2.73 Å (K–O–K 102°)", "F1": "1 C at 1.34 Å", "F2 and F3": "1 C at 1.34 Å and 1 K at 2.80 to 3.03 Å"}, "lowest_mixture_of_other_formulas": [{"formula": "KH4F5", "space_group": "I4_1/a", "share_of_atoms": 0.526, "formation_energy_eV_per_atom": -2.028, "structure_is_from": "the Materials Project"}, {"formula": "CO2", "space_group": "Pa-3", "share_of_atoms": 0.237, "formation_energy_eV_per_atom": -1.384, "structure_is_from": "the Materials Project"}, {"formula": "C", "share_of_atoms": 0.237}], "energy_above_that_mixture_meV_per_atom": 336}, "notes_on_the_results": {"notes": ["No moments survive from a start with parallel spins.", "The band gap is direct, at Γ."]}, "run_times": {"relaxation_and_ground_state": ["The learned potential PET-MAD, first guess at the structure, which DFT may not use (38 atoms): 16 s on 4 vCPUs (Intel Xeon).", "r²SCAN+rVV10 single point, 2 runs (38 atoms): 11 s (24 k-points, spin-polarised) and 15 s (96 k-points) on 16 vCPUs (AMD EPYC).", "r²SCAN+rVV10 relaxation (38 atoms, 24 k-points, 11 steps): 19 s on 16 vCPUs (AMD EPYC).", "r²SCAN+rVV10 single point with band energies, 2 runs (38 atoms, 24 k-points): 11 s (bands at 5 k-points) and 16 s (bands at 66 k-points) on 16 vCPUs.", "Together these used 20 vCPU-minutes."]}}